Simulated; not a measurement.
{"material": "amorphous SiO₂/largely crystalline HfO₂ with an oxide layer of 75% B and 25% Tm", "family": "dipole layers between amorphous silica and largely crystalline hafnia", "design": {"dopant": "Tm", "codopant": "B", "share": 75}, "added_cations_1e14_per_cm2": {"B": 5.44, "Tm": 1.81}, "method": "Learned potentials made this structure. NEP89 quenched the two films, and PET-MAD relaxed them, and then, with every mass set to 25 u, melted the middle of the stack at 5000 K, held it at 3200 K for 4.5 ps, cooled it to 1400 K in 9 ps and then to 100 K, and relaxed it. r²SCAN in our DFT code at 500 eV (PAW, Γ point, dipole correction) then relaxed it for up to 12 steps, towards 0.12 eV/Å. Atoms tagged 0 stayed where the potentials put them, and those tagged 2 moved as one body. The undoped stacks' and crystalline oxides' values were calculated beforehand in our DFT code, with the same PAW files. A threshold shift is the vacuum step of a blank, which is the same stack with a layer of HfO₂, less this stack's. The learned potential is poor for open 4f shells, so it melted Lu in place of Tm, and only the DFT relaxation tells the two apart. There Tm is trivalent, with its 4f electrons held in the core, so their levels are left out of the gap.", "check_against_measurements": "This method missed its check: for six elements, differences between mean shifts were 0.32 V off, where 0.25 was allowed and predicting no change gives 0.44. That supports a large change's direction, and not its size. The other quantities are unchecked. No measured shift was compared for B. No measured shift was compared for Tm.", "limits": "There is no silicon channel, gate metal or fixed charge, and the layer was put at the interface by hand. The potentials have no explicit long-range electrostatics. PET-MAD's energies favour large dipoles more than r²SCAN's do, so it probably exaggerates differences between layers. The slab's free faces can set its gap. The melt's height is fixed by an assumed volume for each oxide, which the added thickness mostly repeats.", "note": "This is one small glass. Its step scatters from glass to glass by 0.6 to 1.2 V, depending on the layer, so only the mean of many is a prediction. A state's shares are as our DFT code divides it among the atoms, and another division would give other shares.", "caution": "Some of these results are doubtful; see the notes after them.", "zero_of_the_shifts": "The blank only adds HfO₂ to HfO₂, which should shift nothing, yet its vacuum step lies 0.26 ± 0.05 V from that of the stack with no layer, for an unknown cause. So the zero of these shifts is unsure by about that much, and those from the blank were mostly more negative than the measured ones. This layer's mean shift is negative from the blank and positive from the stack with no layer, so the calculation doesn't show which way it moves a threshold.", "threshold_shift_of_all_cells_V": {"mean": -0.228, "standard_error": 0.086, "cells": 127, "mean_from_the_stack_with_no_layer": 0.036}, "r2SCAN": {"vacuum_step_hafnia_less_silica_eV": 0.139, "slab_gap_eV": 3.828, "highest_filled_state_shares": {"O": 0.95, "Si": 0.0, "Hf": 0.05, "B": 0.0, "Tm": 0.0}, "lowest_empty_state_shares": {"O": 0.55, "Si": 0.11, "Hf": 0.32, "B": 0.02, "Tm": 0.01}, "threshold_shift_V": -1.416, "largest_force_left_eV_per_angstrom": 0.115, "dopants": {"B": {"effective_coordination_number": 2.96, "oxygen_bond_angstrom": 1.366, "share_of_its_oxygens_on_Si": 0.24, "share_of_its_oxygens_on_Hf": 0.76}, "Tm": {"effective_coordination_number": 5.5, "oxygen_bond_angstrom": 2.224, "share_of_its_oxygens_on_Si": 0.33, "share_of_its_oxygens_on_Hf": 0.83}}, "Si_O_Si_bridges": 42, "oxygens_on_one_Si": 11, "O_O_bonds": 0}, "structure_from_the_learned_potentials": {"cell_angstrom": [10.5, 10.5, 29.0], "elements": "O O O O O O Si O Si Si Si O O O O O Si Si Si O O O O O O Si Si Si O O O Si O O O O Si O O O O Si O O O O Si Si O O Si Si O O Si O O O O O Si Si Si Si O O O Si O O O Si O O Hf O O Hf Hf Hf O O O Hf O O O O Hf O O O Hf O O Hf O O O O Hf O Hf O O Hf O O O O O O Hf Hf Hf O Hf Hf O O O Hf Hf O Hf O O O Hf O Hf O O O O O O O O Hf Hf O O Hf O O O O B B B O O O O O O O B B O Tm Tm B", "tags": "01000110010010111010110110011101111010000110111101110000110000011010101022221112112112212212212122211122122221112211111112221112121121212122221111111111111111111111", "positions_angstrom": [[2.609, 7.785, 8.363], [7.392, 4.307, 11.504], [5.663, 5.964, 8.58], [4.306, 8.141, 6.415], [8.296, 1.01, 6.252], [7.16, 7.368, 12.51], [9.039, 4.323, 11.591], [8.242, 5.737, 7.575], [5.286, 4.387, 8.514], [2.373, 4.022, 11.818], [10.488, 8.053, 6.529], [6.395, 3.799, 7.505], [1.067, 3.713, 12.688], [2.153, 3.563, 5.795], [5.515, 3.617, 9.931], [1.554, 10.02, 8.89], [3.265, 5.743, 14.134], [8.825, 5.439, 6.089], [1.322, 8.414, 9.039], [3.838, 4.085, 7.852], [4.364, 1.204, 9.945], [2.133, 5.042, 15.09], [0.274, 1.742, 6.085], [7.758, 1.882, 10.765], [7.616, 10.439, 12.923], [6.728, 1.001, 6.582], [0.624, 3.317, 6.329], [1.009, 5.15, 16.26], [7.772, 6.941, 9.875], [9.779, 3.914, 10.196], [6.477, 1.127, 8.21], [5.548, 0.332, 9.279], [3.244, 7.316, 14.252], [6.421, 10.207, 10.522], [5.772, 1.901, 11.982], [6.797, 8.0, 7.599], [0.708, 3.562, 9.493], [1.538, 8.068, 6.011], [9.853, 0.628, 8.279], [2.889, 5.972, 6.34], [6.051, 10.086, 6.158], [0.229, 9.071, 11.572], [1.089, 2.01, 9.761], [4.785, 4.361, 5.435], [3.777, 0.065, 12.301], [3.318, 2.721, 11.815], [4.132, 1.385, 11.547], [0.457, 0.572, 9.443], [9.567, 6.902, 5.791], [1.883, 4.386, 10.295], [7.072, 0.661, 11.643], [8.308, 7.117, 11.408], [9.976, 4.324, 5.759], [4.895, 9.647, 8.48], [7.15, 6.618, 8.392], [6.222, 2.207, 5.598], [0.964, 9.394, 12.961], [1.136, 8.112, 10.611], [7.487, 4.775, 5.326], [0.604, 3.731, 7.884], [3.409, 4.463, 6.318], [5.507, 8.925, 7.161], [6.265, 3.812, 5.884], [6.601, 3.042, 10.962], [3.144, 5.208, 12.599], [0.049, 7.833, 8.181], [9.321, 3.249, 12.781], [2.859, 7.511, 6.78], [9.262, 8.406, 11.677], [9.984, 9.557, 6.18], [10.368, 10.478, 10.817], [9.77, 0.587, 6.672], [8.819, 3.708, 21.66], [1.826, 8.96, 21.667], [7.069, 10.373, 22.145], [3.569, 1.314, 23.674], [7.57, 4.305, 17.788], [5.604, 10.21, 16.388], [3.406, 1.529, 18.526], [5.321, 2.46, 23.248], [9.982, 4.767, 15.828], [4.584, 3.121, 14.837], [3.574, 9.005, 23.625], [0.02, 10.425, 14.502], [5.817, 8.392, 17.53], [1.822, 6.238, 21.857], [7.072, 6.564, 23.669], [6.803, 4.055, 15.165], [7.071, 5.123, 22.144], [1.822, 3.71, 21.663], [1.507, 4.294, 17.602], [5.324, 3.706, 21.661], [3.57, 10.372, 22.149], [8.784, 6.726, 18.64], [8.821, 8.957, 21.663], [5.604, 6.986, 16.112], [0.072, 6.564, 23.672], [5.319, 0.986, 21.86], [7.071, 1.315, 23.67], [4.738, 2.862, 18.888], [8.822, 4.836, 19.309], [3.252, 7.87, 19.197], [8.82, 2.461, 23.245], [3.572, 3.755, 23.619], [3.665, 9.301, 16.29], [1.823, 7.709, 23.249], [1.821, 0.987, 21.859], [0.07, 1.315, 23.672], [3.573, 6.562, 23.67], [1.718, 10.117, 15.43], [5.579, 8.685, 14.748], [3.473, 5.248, 19.93], [0.071, 10.374, 22.148], [3.571, 5.123, 22.144], [9.03, 8.683, 19.486], [1.556, 2.298, 18.806], [5.237, 4.68, 19.164], [1.812, 6.15, 19.09], [6.988, 5.119, 20.089], [7.514, 10.07, 15.687], [1.005, 6.612, 17.006], [5.322, 7.71, 23.245], [1.821, 2.46, 23.247], [0.07, 9.006, 23.623], [5.155, 9.09, 19.395], [3.52, 10.419, 20.034], [5.108, 0.233, 18.233], [8.821, 0.984, 21.857], [1.763, 9.289, 19.584], [5.319, 8.958, 21.661], [7.524, 8.614, 14.028], [7.098, 9.422, 19.837], [5.322, 6.235, 21.855], [7.201, 1.656, 16.63], [7.068, 9.006, 23.62], [2.075, 10.274, 17.797], [7.071, 3.757, 23.622], [3.542, 1.827, 16.549], [0.068, 3.757, 23.619], [0.071, 5.125, 22.145], [8.822, 7.71, 23.248], [8.822, 6.236, 21.858], [10.468, 10.109, 20.044], [8.363, 3.421, 16.327], [0.376, 1.577, 13.47], [4.74, 0.759, 14.842], [0.596, 7.683, 19.49], [9.335, 9.156, 17.639], [8.048, 0.789, 16.01], [4.274, 1.919, 15.415], [0.108, 2.792, 13.005], [9.306, 5.885, 11.832], [9.273, 1.254, 15.619], [0.252, 5.141, 19.954], [9.452, 8.714, 14.684], [9.886, 3.283, 18.144], [7.48, 7.069, 15.56], [5.034, 5.694, 17.485], [0.769, 3.216, 18.246], [2.482, 9.89, 16.569], [4.858, 5.408, 14.678], [3.431, 9.382, 14.017], [9.391, 7.409, 16.61], [5.483, 4.135, 14.921]]}, "structure_after_r2SCAN": {"cell_angstrom": [10.5, 10.5, 29.0], "elements": "O O O O O O Si O Si Si Si O O O O O Si Si Si O O O O O O Si Si Si O O O Si O O O O Si O O O O Si O O O O Si Si O O Si Si O O Si O O O O O Si Si Si Si O O O Si O O O Si O O Hf O O Hf Hf Hf O O O Hf O O O O Hf O O O Hf O O Hf O O O O Hf O Hf O O Hf O O O O O O Hf Hf Hf O Hf Hf O O O Hf Hf O Hf O O O Hf O Hf O O O O O O O O Hf Hf O O Hf O O O O B B B O O O O O O O B B O Tm Tm B", "tags": "01000110010010111010110110011101111010000110111101110000110000011010101022221112112112212212212122211122122221112211111112221112121121212122221111111111111111111111", "positions_angstrom": [[2.609, 7.785, 8.363], [7.337, 4.386, 11.47], [5.663, 5.964, 8.58], [4.306, 8.141, 6.415], [8.296, 1.01, 6.252], [7.02, 7.578, 12.455], [8.979, 4.466, 11.584], [8.242, 5.737, 7.575], [5.286, 4.387, 8.514], [2.323, 4.107, 11.806], [10.488, 8.053, 6.529], [6.395, 3.799, 7.505], [1.062, 3.623, 12.642], [2.153, 3.563, 5.795], [5.502, 3.615, 9.913], [1.568, 10.049, 8.845], [2.833, 5.99, 14.141], [8.825, 5.439, 6.089], [1.326, 8.443, 9.03], [3.838, 4.085, 7.852], [4.358, 1.238, 9.92], [1.656, 5.354, 15.091], [0.274, 1.742, 6.085], [7.767, 1.961, 10.723], [7.735, 10.552, 12.868], [6.728, 1.001, 6.582], [0.624, 3.317, 6.329], [0.542, 5.554, 16.272], [7.709, 6.926, 9.875], [9.759, 4.026, 10.209], [6.477, 1.127, 8.21], [5.534, 0.345, 9.278], [2.77, 7.56, 14.198], [6.427, 10.248, 10.521], [5.776, 1.919, 11.954], [6.797, 8.0, 7.599], [0.677, 3.619, 9.501], [1.538, 8.068, 6.011], [9.853, 0.628, 8.279], [2.889, 5.972, 6.34], [6.051, 10.086, 6.158], [0.135, 9.105, 11.506], [1.073, 2.066, 9.754], [4.785, 4.361, 5.435], [3.588, 0.216, 12.238], [3.419, 2.927, 11.731], [4.093, 1.498, 11.512], [0.486, 0.614, 9.416], [9.567, 6.902, 5.791], [1.842, 4.467, 10.277], [7.117, 0.727, 11.593], [8.188, 7.238, 11.401], [9.976, 4.324, 5.759], [4.895, 9.647, 8.48], [7.15, 6.618, 8.392], [6.222, 2.207, 5.598], [0.699, 9.386, 12.971], [1.135, 8.172, 10.606], [7.487, 4.775, 5.326], [0.604, 3.731, 7.884], [3.409, 4.463, 6.318], [5.507, 8.925, 7.161], [6.265, 3.812, 5.884], [6.589, 3.09, 10.957], [2.879, 5.374, 12.631], [0.049, 7.833, 8.181], [9.268, 3.434, 12.791], [2.859, 7.511, 6.78], [9.156, 8.513, 11.421], [9.984, 9.557, 6.18], [10.393, 10.539, 10.78], [9.77, 0.587, 6.672], [8.149, 4.535, 21.545], [1.156, 9.786, 21.552], [6.399, 11.2, 22.03], [2.899, 2.14, 23.559], [6.986, 4.716, 17.816], [5.064, 10.537, 16.24], [2.831, 2.098, 18.287], [4.651, 3.287, 23.133], [9.492, 5.248, 15.866], [4.288, 3.441, 14.587], [2.905, 9.831, 23.51], [-0.577, 10.565, 14.317], [5.178, 8.84, 17.488], [1.152, 7.064, 21.742], [6.402, 7.39, 23.554], [6.407, 4.449, 15.149], [6.401, 5.949, 22.028], [1.152, 4.536, 21.547], [0.98, 4.709, 17.617], [4.654, 4.533, 21.546], [2.9, 11.199, 22.033], [8.157, 7.272, 18.613], [8.151, 9.784, 21.548], [5.023, 7.362, 16.156], [-0.598, 7.39, 23.556], [4.65, 1.812, 21.744], [6.401, 2.141, 23.554], [4.132, 3.362, 18.894], [8.19, 5.39, 19.322], [2.603, 8.54, 19.191], [8.15, 3.287, 23.13], [2.902, 4.582, 23.504], [3.077, 9.636, 16.168], [1.153, 8.535, 23.134], [1.152, 1.814, 21.744], [-0.6, 2.142, 23.557], [2.903, 7.388, 23.555], [1.071, 10.346, 15.349], [5.059, 8.976, 14.671], [2.838, 5.913, 19.871], [-0.599, 11.201, 22.032], [2.902, 5.949, 22.028], [8.362, 9.322, 19.364], [0.948, 2.688, 18.77], [4.582, 5.185, 19.237], [1.204, 6.853, 19.063], [6.338, 5.845, 19.988], [6.967, 10.482, 15.438], [0.566, 7.049, 16.975], [4.652, 8.536, 23.13], [1.151, 3.287, 23.132], [-0.6, 9.832, 23.508], [4.463, 9.712, 19.309], [2.891, 11.118, 19.9], [4.459, 0.753, 17.979], [8.151, 1.811, 21.742], [1.072, 10.039, 19.477], [4.65, 9.784, 21.545], [7.036, 8.776, 14.058], [6.428, 10.009, 19.664], [4.652, 7.061, 21.74], [6.915, 2.016, 16.571], [6.399, 9.833, 23.504], [1.543, 10.798, 17.621], [6.401, 4.584, 23.506], [2.952, 2.51, 16.335], [-0.602, 4.583, 23.503], [-0.599, 5.951, 22.029], [8.152, 8.536, 23.133], [8.152, 7.063, 21.742], [9.774, 10.819, 19.898], [7.889, 3.848, 16.424], [0.128, 1.545, 13.224], [4.108, 1.116, 14.808], [-0.043, 8.4, 19.323], [8.661, 9.644, 17.49], [7.644, 1.121, 15.849], [3.75, 2.367, 15.26], [-0.001, 2.819, 12.907], [9.182, 6.025, 11.882], [8.891, 1.457, 15.41], [-0.393, 5.854, 19.868], [8.961, 8.82, 14.642], [9.328, 3.779, 18.174], [6.93, 7.405, 15.628], [4.392, 6.121, 17.506], [0.21, 3.666, 18.248], [1.899, 10.251, 16.442], [4.411, 5.742, 14.738], [2.804, 9.633, 13.927], [8.891, 7.774, 16.631], [5.102, 4.496, 14.858]]}, "notes_on_the_results": {"known_limit": "Where our DFT code holds a lanthanide's 4f shell in the core, it uses pslibrary's PAW files with an added f projector. That projector was set by agreement with VASP, so a repeat in VASP isn't wholly independent. "}, "run_times": ["melt and quench of 2 cells with the learned potential PET-MAD, 64 runs (164 atoms): 2,099 to 4,952 s each on 4 vCPUs (AMD EPYC, Intel Xeon).", "r²SCAN relaxation in our DFT code, 128 runs (164 atoms): 104 to 811 s each on 16 vCPUs (AMD EPYC, Intel Xeon).", "HSE06 single point in our DFT code, 4 runs (164 atoms): 453 to 1,046 s each on 16 vCPUs (AMD EPYC, Intel Xeon)."]}